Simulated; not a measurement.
{"material": "amorphous Ag₁₁Te₈₉", "nominal_atomic_percent": {"Ag": 11.0, "Te": 89.0}, "how_its_cells_were_made": "The learned potential PET-MAD-S 1.6 cooled 6 melts of about 100 atoms (starting temperature 800 to 900 K) at 6.3 to 7.3 K/ps, under 1 GPa and with its pressure corrected to DFT's, to 45% of their starting temperature, and then to 300 K in a few ps. VASP, in r²SCAN+rVV10 without spin, then relaxed each glass's atoms and volume at 0 K. The melts were cooled under a load, which was chosen to bring six trial glasses near their measured densities. So fast a quench leaves more disorder than a real glass has, and the composition may really crystallise or unmix.", "cell": "Number 5 of 6. One cell's values scatter about the glass's.", "atoms_in_the_cell": {"Ag": 12, "Te": 91}, "structure": {"method": "A learned potential's quench, last relaxed in r²SCAN+rVV10 by our DFT code.", "cubic_cell_side_angstrom": 15.09, "positions_angstrom": {"Ag": [[7.74, 3.92, 2.04], [10.58, 0.7, 10.28], [13.08, 11.79, 2.51], [12.57, 6.25, 10.39], [6.11, 11.55, 6.14], [9.47, 7.05, 7.45], [6.24, 14.43, 8.92], [10.03, 0.81, 1.36], [2.11, 9.92, 3.58], [12.34, 12.84, 7.06], [4.03, 5.2, 3.91], [0.07, 4.63, 7.58]], "Te": [[5.34, 11.56, 9.06], [8.75, 7.16, 14.38], [4.66, 5.14, 12.58], [3.55, 9.44, 8.07], [7.79, 7.84, 3.77], [14.82, 15.08, 4.92], [10.26, 2.55, 13.97], [4.97, 13.25, 12.72], [11.43, 14.21, 3.16], [13.04, 12.41, 14.87], [10.84, 10.09, 2.92], [14.62, 9.21, 11.95], [11.82, 14.97, 14.39], [7.5, 9.56, 9.85], [2.95, 1.81, 11.74], [11.02, 4.17, 7.16], [6.03, 2.37, 0.35], [1.44, 11.1, 10.64], [13.39, 2.09, 8.07], [15.04, 4.89, 10.59], [1.78, 11.12, 6.18], [7.07, 3.07, 8.52], [2.14, 2.86, 6.85], [14.03, 2.01, 11.27], [3.71, 4.94, 0.39], [12.71, 7.07, 13.06], [5.9, 6.13, 2.02], [11.89, 4.2, 0.5], [12.81, 14.45, 11.45], [12.88, 6.22, 7.6], [3.88, 13.17, 5.6], [9.6, 1.11, 7.76], [1.95, 3.2, 2.76], [5.7, 2.88, 4.23], [7.54, 14.83, 0.39], [14.78, 9.18, 7.38], [0.08, 3.25, 4.93], [12.03, 0.41, 6.12], [8.81, 12.18, 3.46], [1.38, 13.82, 1.97], [8.84, 15.01, 12.37], [10.12, 7.59, 10.05], [14.61, 2.39, 14.06], [6.88, 10.56, 1.86], [7.08, 3.86, 13.3], [13.58, 0.72, 2.39], [3.48, 13.82, 8.36], [5.62, 7.68, 7.0], [11.72, 9.83, 9.23], [9.28, 2.21, 3.71], [6.26, 0.39, 11.42], [10.74, 8.95, 13.69], [5.41, 1.53, 6.73], [5.49, 9.48, 4.28], [2.05, 7.18, 4.24], [13.98, 8.54, 4.72], [3.25, 10.87, 14.48], [0.14, 9.9, 1.44], [3.47, 9.61, 11.84], [1.71, 7.04, 7.19], [4.72, 4.31, 9.7], [6.93, 14.66, 3.15], [0.34, 5.11, 13.45], [7.79, 5.83, 5.7], [2.4, 1.73, 14.36], [1.94, 7.19, 11.48], [8.51, 10.17, 6.79], [10.86, 3.52, 11.22], [0.52, 0.12, 8.14], [6.98, 9.38, 12.63], [8.97, 12.07, 0.23], [8.3, 11.94, 12.57], [13.37, 7.89, 1.69], [8.56, 4.96, 10.61], [9.84, 5.81, 1.53], [3.92, 5.16, 6.65], [3.9, 1.07, 3.03], [14.91, 5.49, 1.52], [2.28, 7.33, 1.03], [11.26, 8.83, 5.4], [0.52, 13.52, 14.44], [8.04, 13.99, 6.91], [14.23, 12.29, 5.03], [12.46, 11.11, 11.6], [14.19, 13.08, 9.2], [9.94, 12.11, 8.2], [4.85, 8.71, 0.32], [5.94, 7.0, 9.77], [3.48, 11.99, 2.28], [11.47, 3.83, 4.37], [2.56, 14.09, 11.5]]}}, "density": {"method": "The volume that VASP's r²SCAN+rVV10 gave after the learned potential's quench.", "known_error": "It was about 4% under the measured density in 32 chalcogenide glasses and films.", "g_per_cm3": 6.24}, "thermal_conductivity": {"method": "Calculated by the harmonic theory of Allen and Feldman, in r²SCAN+rVV10 without spin, by our plane-wave PAW DFT code. That relaxed the cell's atoms again at its volume, to 0.003 eV/Å, and found its force constants by perturbation theory, at 420 eV and Γ. They were interpolated to 4×4×4 wavevectors. The long-ranged forces of the Born charges are left out in this cell, where the filled and empty levels at that k-point, which may be a defect's, lie within 0.5 eV, and the levels there are smeared by 0.05 eV. A mode's diffusivity sums its couplings to the others by the heat flux, and we gave that sum's delta function a Gaussian's standard deviation of 0.25 meV, which is four spacings of the lower half of the modes. The modes have Bose–Einstein statistics, and the structure is frozen at every temperature. Anharmonicity, the long free paths of sound waves, any electrons' heat and a film's interfaces are left out.", "known_error": "It usually reads low, and it failed its check on changes. For about 35 chalcogenide glasses and films at room temperature, it gave a median of about 0.75 of the measured value, and 0.6 to 1.15 for eight in ten. Most bulk selenides read about 0.7, as did Ge₂Sb₂Te₅, the best-measured film, while one laboratory's films and two Te-rich glasses mostly read high. It followed the changes among bulk Ge–Ga–Se glasses, but among like tellurides it did worse than assuming none. Other temperatures are unchecked, and many such glasses soften or crystallise below 600 K.", "at_300_k_w_per_m_k": 0.167, "along_x_y_and_z_at_300_k_w_per_m_k": [0.163, 0.178, 0.16], "by_temperature_w_per_m_k": {"100 K": 0.157, "150 K": 0.163, "200 K": 0.165, "250 K": 0.166, "300 K": 0.167, "400 K": 0.167, "500 K": 0.168, "600 K": 0.168}}, "run_times": ["r²SCAN+rVV10 relaxation, perturbation theory and Allen–Feldman sums in our DFT code (103 atoms): 8,085 s on 16 vCPUs (Intel Xeon)."]}